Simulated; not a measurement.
{"formula": "BaCu2GaGe", "space_group": "P4/nmm", "property": "electric field gradients and quadrupole couplings", "method": {"name": "r²SCAN", "program": "dft", "known_error": "In our tests on 74 crystals, 83 quadrupole couplings of various elements lay typically 10% from the measured ones, and within 25% four times in five, though small ones can be far off."}, "notes": ["The gradients are for atoms at rest. Vzz is the tensor's principal value of largest size. A coupling is the size of eQVzz/h, for the isotope's tabulated quadrupole moment Q (Stone, IAEA, INDC(NDS)-0833, 2021). A site's number counts its element's sites in the structure's order."], "caution": "Some of these results are doubtful; see the notes after them.", "values": {"sites": {"Ba": {"Vzz_1e21_V_per_m2": 1.77, "asymmetry": 0.0, "isotope": "137Ba", "quadrupole_coupling_size_MHz": 10.1, "highest_NQR_line_MHz": 5.04}, "Cu1": {"Vzz_1e21_V_per_m2": 0.97, "asymmetry": 0.0, "Vzz_axis": "along c", "isotope": "63Cu", "quadrupole_coupling_size_MHz": 5.16, "highest_NQR_line_MHz": 2.58}, "Cu2": {"Vzz_1e21_V_per_m2": -0.96, "asymmetry": 0.0, "Vzz_axis": "along c (towards a neighbouring Ge)", "isotope": "63Cu", "quadrupole_coupling_size_MHz": 5.1, "highest_NQR_line_MHz": 2.55}, "Ga": {"Vzz_1e21_V_per_m2": -2.72, "asymmetry": 0.0, "isotope": "69Ga", "quadrupole_coupling_size_MHz": 11.2, "highest_NQR_line_MHz": 5.62}, "Ge": {"Vzz_1e21_V_per_m2": 5.07, "asymmetry": 0.0, "isotope": "73Ge", "quadrupole_coupling_size_MHz": 24.0, "highest_NQR_line_MHz": 4.0}}}, "structure": {"origin_choice": 2, "cell": {"a": 4.375, "c": 10.508}, "sites": [["Ba", "2c", 0.25, 0.25, 0.2446], ["Cu", "2a", 0.75, 0.25, 0], ["Cu", "2c", 0.25, 0.25, 0.6248], ["Ga", "2b", 0.75, 0.25, 0.5], ["Ge", "2c", 0.25, 0.25, 0.8832]], "relaxed_in": "r²SCAN", "starting_structure": "a calculated one from the Open Quantum Materials Database"}, "ground_state": {"method": "r²SCAN", "program": "dft", "energy_above_hull_meV_per_atom": 103, "magnetic_order": "none"}, "notes_on_the_results": {"notes": ["By Löwdin's projections, Cu1's d orbitals hold 9.69 electrons, and dxy + dx²−y² − (dxz + dyz)/2 − dz² is −0.01, with z along the axis of Vzz; Cu2's d orbitals hold 9.70 electrons, and dxy + dx²−y² − (dxz + dyz)/2 − dz² is −0.02, with z along the axis of Vzz. These counts move charge from anions to cations, so they compare only between sites with like neighbours, and to about 0.03 electron. A positive imbalance makes Vzz more positive, but uneven p orbitals, which aren't counted, often outweigh it.", "At Ba, Ga and Ge, a coarser mesh of k-points may change the gradient by up to a quarter, or by 0.04 × 10²¹ V/m² where it is small."]}, "run_times": {"this_property": ["r²SCAN single point with electric field gradients, 2 runs (10 atoms): 27 s (968 k-points) and 47 s (1,960 k-points) on 16 vCPUs (Intel Xeon).", "r²SCAN single point (10 atoms, 432 k-points): 50 s on 4 vCPUs (Intel Xeon).", "Together these used 23 vCPU-minutes."]}}